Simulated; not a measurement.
{"title": "Selective deposition: binding and first reactions of SiMe₃(NMe₂) [(dimethylamino)trimethylsilane] on Ru(0001), with a full layer of H in fcc hollows", "notation": "A star marks what is bound to the surface. Me is methyl and NMe₂ is dimethylamido.", "series": [{"series": "Selective deposition: SiMe₃(NMe₂) [(dimethylamino)trimethylsilane] on each surface", "what_changes": "the surface"}, {"series": "Selective deposition: each inhibitor on Ru(0001), with a full layer of H in fcc hollows", "what_changes": "the inhibitor"}], "method": {"slab": "The slab was cut from the bulk crystal, with 4 atomic layers. The lowest 2 are held at the bulk's places. For this record DFT relaxed all but the 32 held atoms of the slab's 80 (Ru₆₄H₁₆), in a periodic cell of 10.79 by 10.79 Å at 120° (1.01 nm²) that is 27.5 Å high.", "dft": "Plane-wave PAW DFT, with a cutoff of 510 eV (around which the plane waves fade out), a 3×3 mesh of k-points shifted from Γ by 0.5 and 0.5 of a step, Gaussian smearing of 0.2 eV and a dipole correction. Each gas is one molecule in a box, at the same cutoff. Structures were converged on r²SCAN+rVV10's own forces, to 0.03 eV/Å unless a doubt says otherwise, by our optimiser, in which a learned potential only chooses the next point. Each energy is then a single point with a search for lower electronic states, magnetic ones included. The values in optB88-vdW, rev-vdW-DF2 and RPBE are such single points on r²SCAN+rVV10's structures, and not those methods' own minima or saddles. RPBE has no dispersion term, so can put a state that dispersion binds, as it does a large adsorbed molecule, far too high. The values on a finer k-mesh are single points on the same structures.", "search_for_poses": "Poses of the whole molecule were proposed by the learned potential PET-MAD-S 1.6.0 and another learned potential, from 240 starts and by brief heating. DFT relaxed 6 of the lowest. The bound state is the lowest that stayed whole, of those and of the reactions' own starts, and a lower one may exist.", "search_for_reactions": "The sorts of reaction were chosen by rule, from the molecule's groups and the face's sites. Each was searched with the potential PET-MAD (PET-MAD-S 1.6, learned from r²SCAN without spin), with D3(BJ) added, from many docked starts at a few sites of each kind and from the lowest poses, by climbing from half-made bonds and by driving them. DFT followed the likeliest paths of the likeliest sorts, going by their tops and by how firmly their products are held. A product is its own path's, and a lower one may lie at another site. A saddle has a negative curvature in DFT, and was followed down on both sides. No barrier was searched for between the gas, the bound state and a path's own start. A lower path, or another reaction altogether, may exist.", "warnings": "The optimiser's points go through the program's interface for dynamics, which can warn of a trajectory's energy whenever the search jumps to an unrelated structure. A real change of electronic state at a given structure shows against its single point, and is then listed as a doubt.", "states": "All of these are r²SCAN+rVV10's, unless a key names another method. An atom's number is its place in the cell, and a bonded neighbour is any atom within about 1.3 times the sum of the covalent radii, which at a saddle can be a mere contact. Energies count from the surface before the step, with any arriving gas far away. An imaginary wavenumber is from DFT's curvature along a direction that the optimiser's model gave, so its size is a lower limit. Atoms' moments are Hirshfeld's. Where a molecule has no bound empty level, its LUMO is a state of its box. A d band's centre is taken from 10 eV below the Fermi level to 5 eV above. The dipole is the whole cell's, and is positive where its positive end is on top. Lists of vibrations hold the other atoms still, and so can give a smaller imaginary one. Positions are those of the molecule and the atoms that hold it, with the vacuum along +z."}, "known_errors": ["This method's transition states missed our check against measurements: r²SCAN+rVV10 put 18 of 19, mostly of small molecules on silicon and metals, lower against the gas than experiments do, and was off by 0.38 eV on average (76% of their mean size, or 3.7 decades in a rate at 250 °C), and rev-vdW-DF2 by 0.30 eV (59%). A second check judged r²SCAN+rVV10's mean errors by pass marks that we fixed beforehand. Its measurements are mostly of small molecules, and its desorptions mostly of weakly bound ones, near 200 K. The 55 free-energy barriers to desorption from metals were 22% off, mostly too high, which passes, but is no better than guessing one value for all (rev-vdW-DF2 was 30% off, mostly too low, and misses). Without Au and Ag r²SCAN+rVV10's error is 32%, which would miss. The 31 on bare oxides and graphite were 18% off, which passes (rev-vdW-DF2 was 29% off, and misses). The 20 prefactors of desorption were 1.5 decades off, mostly too high, which only just passes, but is no better than guessing one value for all. The 16 free-energy barriers to a first reaction on metals were 26% off, mostly too low, which misses (rev-vdW-DF2 was 26% off, mostly too low, and misses). The 14 free-energy barriers to a layer's decomposition on metals were 51% off, mostly too high, which misses, and is no better than guessing one value for all (rev-vdW-DF2 was 50% off, and misses). The worst was four times too high, in a perfect layer that left its fragments no free site, and 3 more layers gave no value. The 10 chances that a precursor reacts at a collision were 4.2 decades off, too high in 8, which misses, and is no better than guessing one value for all (rev-vdW-DF2 was 4.0 decades off, too high in 8, and misses). About half of those references are our estimates from the dose that saturates a face, whereas the calculation is for its best site. The 12 chances that H₂ or CH₄ reacts at a collision with a metal were 1.6 decades off, too high in 12, which passes (rev-vdW-DF2 was 1.0 decades off, too high in 10, and passes). The 43 full layers' densities were 27% off, which misses. On metals the outcome was right for 42 of 43 molecules that react on heating, and 18 of 27 that leave whole, which misses. Another 5 of its slowest cases hadn't ended. No rate was checked for a precursor of Mo, Ru or Hf, on a native oxide, or for any precursor on a layer.", "In r²SCAN+rVV10, 39 bound states moved by 0.02 eV on average (1% of the binding), and by 0.2 eV at most. The tops of 34 fastest reactions moved by 0.11 eV (11% of the barrier): four were lower by 0.1 to 0.5 eV, and three were higher, the worst by 0.8 and 1.2 eV. Once a slower reaction's top fell by 0.5 eV, which made it the fastest. Both searches share their potentials and their rules for sites, so they can miss the same path.", "Outside the rates, energies are electronic ones, extrapolated to no smearing, with no zero-point, thermal or entropy terms and no spin–orbit coupling. They hold for this slab and coverage, and the slab's size wasn't varied for this case.", "The face is one ideal slab, without steps, defects or impurities other than any that its description names, and it carries one such molecule in each cell.", "These are calculated steps on ideal slabs, and no forecast of whether or where a film grows, even where the methods agree. A rule that we built on such steps called 22 of 50 published cases of selective deposition rightly (44%), where always saying “no selectivity” gets 25."], "doubts": ["A ligand's leaving with one of the face's H wasn't among the sorts that were searched, and its top might be lower."], "binding": {"value": {"quantity": "adsorption energy, which is negative where it binds. With its sign turned it's the barrier to desorption, if none lies in the way of adsorption", "eV": {"r²SCAN+rVV10": -0.71, "optB88-vdW": -0.77, "rev-vdW-DF2": -0.61, "RPBE": 0.41, "r²SCAN+rVV10 on a finer k-mesh": -0.71}, "agreement": "The slab's 3 methods with dispersion agree on the sign, and span 0.16 eV, or 23% of r²SCAN+rVV10's value. RPBE, without dispersion, has the opposite sign to r²SCAN+rVV10."}, "relaxed_poses_above_the_lowest_in_r²SCAN+rVV10_eV": "0.00, 0.00, 0.00, 0.00, 0.02, 0.04. These are the relaxations' own energies, before any search for a lower magnetic state.", "held_by": "no bond or hydrogen bond, going by distances", "shortest_distances_Å": {"its H to the face's Ru": 2.95}, "states": {"the surface alone": {"bonded_neighbours_Å": {"Ru52": "H71 1.87, H67 1.87, H72 1.87, 9 Ru at 2.62 to 2.70", "Ru56": "H75 1.87, H71 1.87, H76 1.87, 9 Ru at 2.62 to 2.70"}, "bader_charges_e": {"Ru52": 0.21, "Ru56": 0.21}, "work_function_eV": 5.07, "d_band_centres_from_the_fermi_level_eV": {"Ru52": -1.93, "Ru56": -1.93}, "dipole_e_Å": 0.05}, "the free molecule": {"bonded_neighbours_Å": {"Si81": "N95 1.73, C82 1.87, C86 1.87, C90 1.88", "H83": "C82 1.09", "H89": "C86 1.09"}, "bader_charges_e": {"Si81": 3.02, "H83": 0.0, "H89": 0.0}, "homo_lumo_gap_eV": {"r²SCAN+rVV10": 4.76}}, "the bound molecule": {"bonded_neighbours_Å": {"Ru52": "H71 1.87, H72 1.87, H67 1.87, 9 Ru at 2.62 to 2.70", "Ru56": "H76 1.87, H71 1.87, H75 1.88, 9 Ru at 2.62 to 2.70", "Si81": "N95 1.76, C86 1.86, C82 1.86, C90 1.88", "H83": "C82 1.09", "H89": "C86 1.09"}, "bader_charges_e": {"Ru52": 0.21, "Ru56": 0.21, "Si81": 3.01, "H83": 0.01, "H89": 0.01, "sum over the atoms from the gas": 0.04}, "work_function_eV": 4.55, "dipole_e_Å": 0.34}}, "vibrations": {"method": "r²SCAN+rVV10, harmonic, with imaginary wavenumbers written as negative", "moving_atoms": "C5H15NSi", "zero_point_energy_less_the_reactants_eV": 0.0, "wavenumbers_per_cm": [3101, 3100, 3094, 3094, 3091, 3091, 3084, 3084, 3015, 3014, 3013, 2992, 2991, 2924, 2919, 1502, 1484, 1473, 1462, 1461, 1452, 1451, 1444, 1438, 1437, 1433, 1423, 1274, 1269, 1264, 1262, 1173, 1152, 1104, 1070, 972, 851, 848, 844, 763, 745, 688, 682, 668, 659, 587, 385, 330, 329, 247, 244, 231, 212, 200, 189, 171, 156, 115, 111, 95, 71, 56, 29, 22, 19, 9]}, "positions_Å": "Ru52 -2.70 7.79 12.34; Ru56 0.00 7.79 12.34; Si81 -1.37 8.98 16.83; C82 -2.93 8.06 16.40; H83 -3.06 7.97 15.32; H84 -2.89 7.05 16.81; H85 -3.83 8.53 16.81; C86 0.14 8.00 16.36; H87 0.09 7.01 16.83; H88 1.07 8.47 16.68; H89 0.19 7.84 15.28; C90 -1.34 9.29 18.68; H91 -0.44 9.82 18.99; H92 -1.37 8.34 19.23; H93 -2.20 9.88 19.01; C94 -0.16 11.32 16.10; N95 -1.36 10.51 15.97; C96 -2.55 11.34 16.09; H97 0.73 10.71 15.92; H98 -0.07 11.80 17.09; H99 -0.16 12.12 15.35; H100 -3.45 10.75 15.90; H101 -2.53 12.15 15.35; H102 -2.64 11.81 17.08"}, "reactions": [{"sort": "scission of one of its C–H bonds", "equation": "SiMe₃(NMe₂) → C₅H₁₄NSi* + H*, by C–H scission", "reacting_bonds": {"where_the_path's_search_began": "at a C bonded to three H and one N, with the molecule's H brought to a RuH₃ bonded to nine Ru, and its C to a RuH₃ bonded to nine Ru", "bonds_to_break": ["C94–H97"], "pairs_that_the_search_drew_together": ["H97–Ru52", "C94–Ru64"]}, "outcome": "One saddle was found on the path.", "doubts": ["Some of these results are doubtful; see the notes after them."], "values": [{"quantity": "barrier, from the bound molecule to the highest saddle", "eV": {"r²SCAN+rVV10": 1.38, "optB88-vdW": 1.41, "rev-vdW-DF2": 1.33, "RPBE": 1.47, "r²SCAN+rVV10 on a finer k-mesh": 1.36}, "agreement": "The slab's 3 methods with dispersion span 0.08 eV, or 6% of r²SCAN+rVV10's value."}, {"quantity": "energy of the highest saddle, from the reactants apart", "eV": {"r²SCAN+rVV10": 0.67, "optB88-vdW": 0.64, "rev-vdW-DF2": 0.72, "RPBE": 1.88, "r²SCAN+rVV10 on a finer k-mesh": 0.65}, "agreement": "The slab's 3 methods with dispersion agree on the sign, and span 0.08 eV, or 12% of r²SCAN+rVV10's value. RPBE, without dispersion, has the same sign as r²SCAN+rVV10."}, {"quantity": "reaction energy with all the products on the surface, from the reactants apart", "eV": {"r²SCAN+rVV10": 0.39, "optB88-vdW": 0.39, "rev-vdW-DF2": 0.46, "RPBE": 1.75, "r²SCAN+rVV10 on a finer k-mesh": 0.36}, "agreement": "The slab's 3 methods with dispersion agree on the sign, and span 0.07 eV, or 18% of r²SCAN+rVV10's value. RPBE, without dispersion, has the same sign as r²SCAN+rVV10."}], "states": [{"state": "the path's start", "is": "a minimum", "energy_eV": -0.71, "lengths_Å": {"C94–H97": 1.1, "H97–Ru52": 3.03, "C94–Ru64": 5.28}, "bonded_neighbours_Å": {"Ru52": "H71 1.86, H72 1.87, H67 1.88, 9 Ru at 2.62 to 2.70", "Ru64": "H79 1.86, H67 1.87, H68 1.87, 9 Ru at 2.62 to 2.70", "C94": "H98 1.09, H97 1.10, H99 1.10, N95 1.45", "H97": "C94 1.10"}, "bader_charges_e": {"Ru52": 0.21, "Ru64": 0.21, "C94": 0.38, "H97": 0.0, "sum over the atoms from the gas": 0.04}, "work_function_eV": 4.55, "dipole_e_Å": 0.34}, {"state": "the saddle", "is": "a saddle", "energy_eV": 0.67, "lengths_Å": {"C94–H97": 2.31, "H97–Ru52": 1.6, "C94–Ru64": 4.23}, "imaginary_wavenumber_per_cm": 66, "bonded_neighbours_Å": {"Ru52": "H97 1.60, H72 1.82, H71 1.84, H67 1.84, 9 Ru at 2.71 to 2.73", "Ru64": "H67 1.83, H79 1.86, H68 1.87, 9 Ru at 2.60 to 2.73", "C94": "H98 1.08, H99 1.09, N95 1.30", "H97": "Ru52 1.60"}, "bader_charges_e": {"Ru52": 0.24, "Ru64": 0.18, "C94": 0.65, "H97": -0.13, "sum over the atoms from the gas": 0.5}, "work_function_eV": 2.69, "dipole_e_Å": 1.37}, {"state": "the path's end", "is": "a minimum", "energy_eV": 0.39, "lengths_Å": {"C94–H97": 3.01, "H97–Ru52": 1.6, "C94–Ru64": 4.04}, "bonded_neighbours_Å": {"Ru52": "H97 1.60, H71 1.82, H72 1.82, H67 1.82, 9 Ru at 2.71 to 2.73", "Ru64": "H67 1.86, H79 1.87, H68 1.87, 9 Ru at 2.60 to 2.72", "C94": "H98 1.08, H99 1.08, N95 1.31", "H97": "Ru52 1.60"}, "bader_charges_e": {"Ru52": 0.24, "Ru64": 0.18, "C94": 0.59, "H97": -0.11, "sum over the atoms from the gas": 0.4}, "work_function_eV": 3.12, "dipole_e_Å": 1.13}], "vibrations_at_its_top": {"method": "r²SCAN+rVV10, harmonic, with imaginary wavenumbers written as negative", "moving_atoms": "C5H15NSi", "zero_point_energy_less_the_reactants_eV": -0.09, "wavenumbers_per_cm": [3241, 3128, 3111, 3107, 3103, 3102, 3099, 3090, 3089, 3083, 3020, 3013, 3012, 3005, 1962, 1578, 1486, 1468, 1457, 1452, 1446, 1443, 1437, 1431, 1429, 1402, 1285, 1279, 1272, 1266, 1130, 1106, 957, 935, 866, 860, 838, 774, 764, 698, 692, 674, 663, 653, 594, 591, 541, 392, 375, 314, 235, 215, 204, 190, 176, 159, 151, 149, 124, 117, 85, 56, 43, 22, 9, -67]}, "positions_Å": {"the saddle": "Ru52 -2.70 7.79 12.46; Ru64 -5.42 7.79 12.34; Si81 -1.39 7.84 17.06; C82 0.33 7.92 16.38; H83 0.33 7.98 15.29; H84 0.83 8.82 16.75; H85 0.94 7.06 16.67; C86 -2.41 9.33 16.65; H87 -1.94 10.20 17.11; H88 -3.43 9.27 17.03; H89 -2.45 9.53 15.57; C90 -1.40 7.47 18.88; H91 -2.42 7.35 19.26; H92 -0.95 8.30 19.43; H93 -0.83 6.57 19.13; C94 -3.36 6.41 15.77; N95 -2.18 6.38 16.30; C96 -1.38 5.16 16.19; H97 -2.71 7.81 14.05; H98 -3.95 7.32 15.82; H99 -3.79 5.53 15.31; H100 -0.59 5.31 15.44; H101 -2.00 4.32 15.88; H102 -0.92 4.94 17.16", "the path's end": "Ru52 -2.70 7.79 12.46; Ru64 -5.42 7.79 12.33; Si81 -3.02 7.53 16.88; C82 -1.39 8.33 16.50; H83 -1.34 8.70 15.48; H84 -1.24 9.18 17.18; H85 -0.55 7.65 16.65; C86 -4.50 8.54 16.40; H87 -4.41 9.53 16.84; H88 -5.44 8.10 16.75; H89 -4.57 8.67 15.31; C90 -3.11 7.08 18.69; H91 -4.03 6.55 18.93; H92 -3.08 7.99 19.31; H93 -2.27 6.45 19.01; C94 -4.16 5.48 15.40; N95 -3.11 5.94 16.03; C96 -1.91 5.10 16.06; H97 -2.72 7.75 14.05; H98 -5.06 6.08 15.36; H99 -4.22 4.43 15.14; H100 -1.22 5.42 15.27; H101 -2.17 4.06 15.89; H102 -1.41 5.20 17.03"}, "notes_on_the_results": {"doubts": ["At the saddle none of the step's own bonds is clearly forming or breaking: each is either well beyond a bond's length or little changed by the unstable mode, in which H99 moves most. So it's either a very loose saddle or that of another motion on the way, such as a group's turning. Values that rest on it are this path's, and a better path may lie lower.", "The single point of the saddle has a force of 0.12 eV/Å, where the run that made its structure had 0.03."]}}, {"sort": "scission of its Si–NMe₂ bond", "equation": "SiMe₃(NMe₂) → SiMe₃* + NMe₂*", "reacting_bonds": {"where_the_path's_search_began": "with only the ligand brought to a RuH₃ bonded to nine Ru", "bonds_to_break": ["Si81–N95"], "pairs_that_the_search_drew_together": ["N95–Ru49"]}, "outcome": "One saddle was found on the path.", "values": [{"quantity": "barrier, from the bound molecule to the highest saddle", "eV": {"r²SCAN+rVV10": 2.35, "optB88-vdW": 2.31, "rev-vdW-DF2": 2.31, "RPBE": 2.99, "r²SCAN+rVV10 on a finer k-mesh": 2.31}, "agreement": "The slab's 3 methods with dispersion span 0.04 eV, or 2% of r²SCAN+rVV10's value."}, {"quantity": "energy of the highest saddle, from the reactants apart", "eV": {"r²SCAN+rVV10": 1.65, "optB88-vdW": 1.54, "rev-vdW-DF2": 1.7, "RPBE": 3.4, "r²SCAN+rVV10 on a finer k-mesh": 1.6}, "agreement": "The slab's 3 methods with dispersion agree on the sign, and span 0.16 eV, or 10% of r²SCAN+rVV10's value. RPBE, without dispersion, has the same sign as r²SCAN+rVV10."}, {"quantity": "reaction energy with all the products on the surface, from the reactants apart", "eV": {"r²SCAN+rVV10": 0.7, "optB88-vdW": 0.65, "rev-vdW-DF2": 0.77, "RPBE": 2.38, "r²SCAN+rVV10 on a finer k-mesh": 0.67}, "agreement": "The slab's 3 methods with dispersion agree on the sign, and span 0.12 eV, or 17% of r²SCAN+rVV10's value. RPBE, without dispersion, has the same sign as r²SCAN+rVV10."}], "states": [{"state": "the saddle", "is": "a saddle", "energy_eV": 1.65, "lengths_Å": {"Si81–N95": 2.51, "N95–Ru49": 2.25}, "imaginary_wavenumber_per_cm": 134, "bonded_neighbours_Å": {"Ru49": "H69 1.82, H72 1.82, H68 1.83, N95 2.25, 9 Ru at 2.71 to 2.83", "Si81": "H67 1.65, C90 1.88, C82 1.88, C86 1.90", "N95": "C94 1.46, C96 1.46, Ru49 2.25"}, "bader_charges_e": {"Ru49": 0.41, "Si81": 2.78, "N95": -1.02, "sum over the atoms from the gas": 0.31}, "work_function_eV": 4.22, "dipole_e_Å": 0.52, "other_bonds_since_the_reactants": "H67–Si81 formed, and Ru52–H67 and Ru63–H67 parted"}, {"state": "the path's end", "is": "a minimum", "energy_eV": 0.7, "lengths_Å": {"Si81–N95": 4.7, "N95–Ru49": 2.0}, "bonded_neighbours_Å": {"Ru49": "H68 1.83, H72 1.83, H69 1.90, N95 2.00, 9 Ru at 2.73 to 3.01", "Si81": "C90 1.88, C82 1.88, C86 1.88, Ru63 2.53", "N95": "C96 1.44, C94 1.44, Ru49 2.00"}, "bader_charges_e": {"Ru49": 0.51, "Si81": 2.49, "N95": -0.98, "sum over the atoms from the gas": 0.16}, "moments_muB": {"cell": 0.64, "Ru49": 0.25, "Si81": 0.0, "N95": 0.22}, "work_function_eV": 4.18, "dipole_e_Å": 0.54, "other_bonds_since_the_reactants": "Ru63–Si81 formed"}]}], "rates": {"about": "Rates are by transition-state theory, from each named method's energies on r²SCAN+rVV10's structures, with a value for each temperature. The spread is the range of the methods' logarithms. rev-vdW-DF2 and optB88-vdW are close kin, so their agreement shows little. Gases are ideal, with their translation, rigid rotation, symmetry number and spin. Calculated vibrations are r²SCAN+rVV10's harmonic ones, of the whole molecule and of the surface's light atoms that it engages. A small imaginary one counts as real, and any under 50 cm⁻¹ is raised to that. Estimated vibrations come from a rule of ours, which turns a gas's rigid motions into soft vibrations and is fitted to calculated ones, so their prefactors are only typical ones. On 919 calculated states, most of them outside that fit, it misses the free energy's thermal part by 12% on average (about 13-fold in a rate at 280 °C), and by far more with bulky ligands, so it's shifted to match a like calculated state where there is one. Every site is taken to cover 0.2 nm², to match the calculated one, to ignore its neighbours and to trap each molecule that strikes it while it's empty. Desorption follows from that by detailed balance. “At once” marks a constant over kT/h, about 10¹³ s⁻¹, where this theory fails and no spread is given. A reaction's rate is how fast an unreacted site is converted for good, if that were its only reaction. A product can fall back until its by-product leaves, or until a further step uses it up, which is assumed to take a second. Only the time that a site spends unreacted is counted, so a rate can exceed that step's. An H atom that splits off an arriving molecule on a metal is assumed not to return. The rate includes the wait for a molecule, so it can't exceed the collisions, and methods that all reach that limit may still differ on the barrier. Tunnelling, other conformers and a weakly bound molecule's free gliding are left out, so the spread isn't the whole error. These are single steps on an ideal face, and not rates of growth.", "celsius": [150, 250, 350, 450], "gas_pressure_Pa": 10, "log10_collisions_with_a_site_per_second": [4.4, 4.3, 4.3, 4.3], "the_whole_molecule": {"vibrations": "calculated", "entropy_of_adsorption_J_per_mol_K_at_250_C_and_1_bar": -168, "desorption": {"log10_prefactor_per_second_at_250_C": 16.9, "arrhenius_activation_energy_eV_at_250_C": {"r²SCAN+rVV10": 0.61, "rev-vdW-DF2": 0.51, "optB88-vdW": 0.68}, "log10_rate_constant_per_second": {"r²SCAN+rVV10": [9.6, 11.0, 11.9, 12.6], "rev-vdW-DF2": [10.8, 11.9, 12.7, "at once"], "optB88-vdW": [8.8, 10.4, 11.4, 12.1], "spread": [2.0, 1.5, 1.3, null]}}, "log10_share_of_sites_taken_if_it_did_not_react": {"r²SCAN+rVV10": [-5.2, -6.7, -7.6, -8.3], "rev-vdW-DF2": [-6.4, -7.6, -8.4, -9.0], "optB88-vdW": [-4.4, -6.0, -7.1, -7.9], "spread": [2.0, 1.6, 1.3, 1.1]}}, "reactions": [{"equation": "SiMe₃(NMe₂) → C₅H₁₄NSi* + H*, by C–H scission", "note": "By r²SCAN+rVV10 at 150 °C its H could return within a second, so its rate holds only if that H is carried off.", "vibrations": "calculated", "over_its_transition_state_from_the_bound_molecule": {"log10_prefactor_per_second_at_250_C": 12.1, "arrhenius_activation_energy_eV_at_250_C": {"r²SCAN+rVV10": 1.3, "rev-vdW-DF2": 1.24, "optB88-vdW": 1.32}, "log10_rate_constant_per_second": {"r²SCAN+rVV10": [-3.4, -0.4, 1.6, 3.0], "rev-vdW-DF2": [-2.7, 0.1, 2.0, 3.4], "optB88-vdW": [-3.7, -0.7, 1.3, 2.8], "spread": [1.0, 0.8, 0.7, 0.6]}}, "log10_reverse_rate_constant_per_second": {"r²SCAN+rVV10": [9.4, 10.0, 10.4, 10.7], "rev-vdW-DF2": [9.7, 10.2, 10.6, 10.9], "optB88-vdW": [9.8, 10.3, 10.7, 11.0], "spread": [0.4, 0.3, 0.3, 0.3]}, "log10_chance_that_a_colliding_molecule_reacts_before_it_leaves": {"r²SCAN+rVV10": [-12.9, -11.4, -10.3, -9.5], "rev-vdW-DF2": [-13.5, -11.9, -10.7, -9.9], "optB88-vdW": [-12.5, -11.1, -10.1, -9.3], "spread": [1.0, 0.8, 0.6, 0.6]}, "log10_rate_per_site_per_second_if_it_were_the_only_reaction": {"r²SCAN+rVV10": [-8.5, -7.1, -6.0, -5.3], "rev-vdW-DF2": [-9.1, -7.5, -6.4, -5.6], "optB88-vdW": [-8.1, -6.7, -5.8, -5.0], "spread": [1.0, 0.8, 0.6, 0.6]}}, {"equation": "SiMe₃(NMe₂) → SiMe₃* + NMe₂*", "note": "By r²SCAN+rVV10 at 150 °C its product mostly falls back, so its rate rests on the assumed further step, and would be higher if that is quicker, as when its parts move apart on the metal or one of them desorbs.", "vibrations": "calculated and estimated", "over_its_transition_state_from_the_bound_molecule": {"log10_prefactor_per_second_at_250_C": 12.1, "log10_rate_constant_per_second": {"r²SCAN+rVV10": [-15.6, -10.3, -6.7, -4.1], "rev-vdW-DF2": [-15.1, -9.9, -6.4, -3.8], "optB88-vdW": [-15.1, -9.9, -6.4, -3.8], "spread": [0.5, 0.4, 0.3, 0.3]}}, "log10_rate_per_site_per_second_if_it_were_the_only_reaction": {"r²SCAN+rVV10": [-22.2, -20.5, -19.3, -18.5], "rev-vdW-DF2": [-23.0, -21.2, -19.9, -19.0], "optB88-vdW": [-21.5, -20.0, -18.9, -18.1], "spread": [1.5, 1.2, 1.0, 0.9]}}]}, "run_times": ["placing of the adsorbate's starts, by geometry alone: 6 s on 4 vCPUs (AMD EPYC).", "relaxations with a learned potential, and not DFT, 2 runs (102 atoms): 2 to 37 s each on one shared H100.", "anneals by molecular dynamics, and relaxations with a learned potential, and not DFT, 3 runs (102 atoms): 42 to 59 s each on one shared H100.", "search for poses with the learned potential PET-MAD-S 1.6.0 and D3 (102 atoms): 842 s on 16 vCPUs (Intel Xeon).", "r²SCAN+rVV10 relaxation, with the learned potential PET-MAD choosing the steps, 11 runs (80 to 102 atoms): 93 to 1,904 s each on 16 vCPUs (AMD EPYC, Intel Xeon).", "r²SCAN+rVV10 single point, with a search for lower electronic states, 12 runs (80 to 102 atoms): 521 to 2,007 s each on 16 vCPUs (AMD EPYC, Intel Xeon).", "r²SCAN+rVV10 relaxation of a molecule in the DFT code, with the learned potential PET-MAD choosing the steps (22 atoms): 38 s on 8 vCPUs (AMD EPYC).", "r²SCAN+rVV10 single point of a molecule in the DFT code, with a search for lower electronic states, 2 runs (22 atoms): 36 to 79 s each on 8 vCPUs (AMD EPYC, Intel Xeon).", "search for the step's paths with the learned potential PET-MAD and D3(BJ), 2 runs (102 atoms): 3,720 to 4,399 s each on 16 vCPUs (AMD EPYC).", "r²SCAN+rVV10 search for saddles and their ends in the DFT code, with the learned potential PET-MAD choosing the steps, 2 runs (102 atoms): 1,634 to 2,140 s each on 32 vCPUs (AMD EPYC).", "rev-vdW-DF2 single point of a molecule in the DFT code, with a search for lower electronic states (22 atoms): 27 s on 8 vCPUs (AMD EPYC).", "optB88-vdW single point of a molecule in the DFT code, with a search for lower electronic states (22 atoms): 24 s on 8 vCPUs (AMD EPYC).", "RPBE single point of a molecule in the DFT code, with a search for lower electronic states (22 atoms): 15 s on 8 vCPUs (AMD EPYC).", "rev-vdW-DF2 single point, with a search for lower electronic states, 2 runs (80 to 102 atoms): 342 to 635 s each on 16 vCPUs (AMD EPYC, Intel Xeon).", "optB88-vdW single point, with a search for lower electronic states, 2 runs (80 to 102 atoms): 246 to 995 s each on 16 vCPUs (AMD EPYC, Intel Xeon).", "RPBE single point, with a search for lower electronic states, 2 runs (80 to 102 atoms): 265 to 474 s each on 16 vCPUs (AMD EPYC, Intel Xeon).", "r²SCAN+rVV10 single point, with a search for lower electronic states, 3 runs (80 to 102 atoms): 426 to 1,258 s each on 32 vCPUs (AMD EPYC, Intel Xeon).", "rev-vdW-DF2 single points on 3 structures in the DFT code, with a search for lower electronic states (102 atoms): 883 s on 16 vCPUs (AMD EPYC).", "optB88-vdW single points on 3 structures in the DFT code, with a search for lower electronic states (102 atoms): 2,260 s on 16 vCPUs (Intel Xeon).", "RPBE single points on 3 structures in the DFT code, with a search for lower electronic states (102 atoms): 3,832 s on 16 vCPUs (Intel Xeon).", "r²SCAN+rVV10 single points on 3 structures in the DFT code, with a search for lower electronic states (102 atoms): 7,518 s on 32 vCPUs (Intel Xeon).", "r²SCAN+rVV10 relaxation, with the learned potential PET-MAD choosing the steps (102 atoms): 377 s on 32 vCPUs (AMD EPYC).", "rev-vdW-DF2 single points on 3 structures in the DFT code, with a search for lower electronic states (102 atoms): 636 s on 32 vCPUs (AMD EPYC).", "optB88-vdW single points on 3 structures in the DFT code, with a search for lower electronic states (102 atoms): 727 s on 32 vCPUs (AMD EPYC).", "RPBE single points on 3 structures in the DFT code, with a search for lower electronic states (102 atoms): 531 s on 32 vCPUs (AMD EPYC).", "r²SCAN+rVV10 single points on 3 structures in the DFT code, with a search for lower electronic states (102 atoms): 3,198 s on 60 vCPUs (AMD EPYC).", "r²SCAN+rVV10 force constants by finite differences in the DFT code, 6 runs (102 atoms): 2,706 to 11,499 s each on 16 vCPUs (AMD EPYC, Intel Xeon).", "r²SCAN+rVV10 force constants by finite differences in the DFT code (22 atoms): 1,002 s on 8 vCPUs (AMD EPYC)."]}